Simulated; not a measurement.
{"subject": "Diffusion of W along the Σ3 (112)[1-10] symmetric tilt boundary of Cu (fcc)", "series": ["Solutes and the host's own atoms diffusing along the Σ3 (112)[1-10] symmetric tilt boundary of Cu (fcc), in which the moving element changes", "Diffusion of W along grain boundaries of Cu (fcc), in which the boundary changes", "Diffusion of W along the Σ3 (112)[1-10] symmetric tilt boundary of metals, in which the host changes"], "method": "Plane-wave PAW r²SCAN, at a cutoff of 450 eV, with no spin–orbit coupling, zero-point energy, tunnelling or entropy. The periodic cell has 232 sites and one defect, 8.0 Å from its images. Its size is fixed, as are the atoms at its second boundary, 21.3 Å away. The perfect crystal's cell has 108 sites, and meshes that are about as dense. A learned potential proposed the defect's forms and the hops between them, some of several atoms at once, within about 4.5 Å of the boundary. An optimiser of ours then relaxed on r²SCAN's forces the forms that might be lowest, and the forms and saddles of the lowest routes, aiming at 0.03 eV/Å, on 6 k-points and with a Gaussian smearing of 0.25 eV. It passed by those of the host's hops that the potential, corrected by the case's DFT results, put about 0.3 eV or more under their route's top. Hops in which atoms pass from site to site in a ring round the cell were left out. Each relaxed hop was traced from end to end, in steps that move no atom by more than about 1 Å, so a short one may have no points but its ends and its top. No frequencies were calculated. Each energy is a single point on 21 k-points, with a search for lower electronic states, extrapolated from a smearing of 0.15 eV. There the program solves a few k-points and interpolates to the rest, and the search's trials take a coarser mesh. The other methods are such single points on r²SCAN's deciding structures, on 21 k-points, scaled to their own volume of Cu: PBEsol (360 eV, lengths × 0.9964) and RPBE (360 eV, lengths × 1.0269). Lengths, charges and moments are r²SCAN's. A route is a chain of hops that carries W on without end, at least partly along the named direction, and its migration barrier is its highest point over that defect's lowest form. A guest and its vacancy or extra atom travel together, within about half the cell's width, so routes on which they part are left out. Each activation energy counts from the lowest state in its own cell, so where the boundary binds the mover it can have a higher one than the crystal and still carry more. An activation energy adds the cost of forming that defect from the lowest state of W in the same cell, with the host's atoms taken from or given to the perfect crystal.", "known_errors": "In random cases without a gap, a second search, twice as hard and on another potential, changed the easiest direction's value by 0.03 eV on average (2% of the mean value), and by over 0.1 eV in 4 of 32, and the other direction's by 0.02 eV on average (1% of the mean value), and by over 0.1 eV in 3 of 32. In tests, mostly of metals' grain boundaries, a new search in a cell of about twice the area changed the easiest direction's value by 0.15 eV on average (8% of the mean value), and by over 0.1 eV in 7 of 12, and the other direction's by 0.13 eV on average (6% of the mean value), and by over 0.1 eV in 3 of 11. One ordered boundary or interface at 0 K isn't a real one, which is more disordered and has many routes.", "lab_check": "This sort missed its lab check, of activation energies in metals. Differences between guests in one metal were off by 0.41 eV, or 148% of their measured size. Differences between metals' self-diffusion were off by 0.50 eV, or 54% of their measured size. Most guests' measurements are of the triple product, which includes segregation, and were compared with the route's top over the guest in the perfect crystal. The median of three of our higher-energy boundaries stood for a polycrystal. Each was taken in its easiest direction, though a real polycrystal needs the harder ones too.", "clean_boundary": {"method": "r²SCAN", "crystal": "fcc", "sigma": 3, "disorientation_deg": 60.0, "energy_J_m2": 0.657, "excess_volume_A": 0.1, "work_of_separation_J_m2": 2.94, "roomiest_hole_radius_A": 1.91, "roomiest_hole_radius_in_the_bulk_A": 1.79, "repeat_in_coincidence_cells": 1, "found_by": "A search of 1,000 trials on interatomic potentials, ranked by the learned PET-MAD, varied the grains' slide, the boundary's number of atoms and its repeat, at the crystal's composition. r²SCAN relaxed the lowest candidates, and this is the lowest of those that ended soundly, or the simplest that ties with it."}, "doubts": ["Some of these results are doubtful; see the notes after them."], "in_the_perfect_crystal": [{"defect": "W on a site", "searched": {"PET-MAD": {"starts": 5, "forms": 1}, "r²SCAN": {"forms": 1}}, "forms": [{"form": "A", "W": {"neighbours_A": {"Cu": [2.57, 2.57, 2.57, 2.57, 2.57, 2.57, 2.57, 2.57, 2.57, 2.57, 2.57, 2.57]}, "next_atom_beyond_those_A": 3.58, "Voronoi_volume_A3": 12.0, "from_the_nearest_Cu_site_A": 0.0, "Bader_charge_e": 0.57, "moment_muB": 0.0}, "over_the_lowest_form_eV": {"r²SCAN": 0.0}}], "lowest_form_over_the_lowest_state_of_W_here_eV": {"r²SCAN": 0.0, "PBEsol": 0.0, "RPBE": 0.0}}, {"defect": "W in place of Cu, with one Cu vacancy", "searched": {"PET-MAD": {"starts": 20, "forms": 5, "paths": 8}, "r²SCAN": {"forms": 5, "paths": 1}}, "forms": [{"form": "A", "W": {"neighbours_A": {"Cu": [2.56, 2.56, 2.57, 2.57, 2.57, 2.57, 2.57, 2.57, 2.57, 2.57, 2.58, 2.58]}, "next_atom_beyond_those_A": 3.56, "Voronoi_volume_A3": 12.0, "from_the_nearest_Cu_site_A": 0.02, "Bader_charge_e": 0.58, "moment_muB": 0.0}, "emptiest_Cu_site_before_it_was_emptied": {"neighbours_A": {"Cu": [2.53, 2.53, 2.53, 2.53, 2.53, 2.53, 2.53, 2.53, 2.53, 2.53, 2.53, 2.53]}, "next_atom_beyond_those_A": 3.58, "Voronoi_volume_A3": 11.4}, "nearest_atom_to_that_site_now_A": 2.47, "W_to_that_A": 4.36, "over_the_lowest_form_eV": {"r²SCAN": 0.0}}, {"form": "B", "W": {"neighbours_A": {"Cu": [2.56, 2.56, 2.56, 2.56, 2.56, 2.56, 2.56, 2.57, 2.57, 2.57, 2.57, 2.57]}, "next_atom_beyond_those_A": 3.57, "Voronoi_volume_A3": 11.9, "from_the_nearest_Cu_site_A": 0.0, "Bader_charge_e": 0.56, "moment_muB": 0.0}, "emptiest_Cu_site_before_it_was_emptied": {"neighbours_A": {"Cu": [2.53, 2.53, 2.53, 2.53, 2.53, 2.53, 2.53, 2.53, 2.53, 2.53, 2.53, 2.53]}, "next_atom_beyond_those_A": 3.58, "Voronoi_volume_A3": 11.4}, "nearest_atom_to_that_site_now_A": 2.49, "W_to_that_A": 3.57, "over_the_lowest_form_eV": {"r²SCAN": 0.04}}, {"form": "C", "W": {"neighbours_A": {"Cu": [2.56, 2.56, 2.56, 2.56, 2.57, 2.57, 2.57, 2.57, 2.57, 2.57, 2.58, 2.6]}, "next_atom_beyond_those_A": 3.57, "Voronoi_volume_A3": 12.0, "from_the_nearest_Cu_site_A": 0.02, "Bader_charge_e": 0.58, "moment_muB": 0.0}, "emptiest_Cu_site_before_it_was_emptied": {"neighbours_A": {"Cu": [2.53, 2.53, 2.53, 2.53, 2.53, 2.53, 2.53, 2.53, 2.53, 2.53, 2.53, 2.53]}, "next_atom_beyond_those_A": 3.58, "Voronoi_volume_A3": 11.4}, "nearest_atom_to_that_site_now_A": 2.44, "W_to_that_A": 5.04, "over_the_lowest_form_eV": {"r²SCAN": 0.07}}, {"form": "D", "W": {"neighbours_A": {"Cu": [2.53, 2.53, 2.53, 2.53, 2.56, 2.56, 2.6, 2.6, 2.6, 2.6, 2.61]}, "next_atom_beyond_those_A": 3.46, "Voronoi_volume_A3": 13.0, "from_the_nearest_Cu_site_A": 0.1, "Bader_charge_e": 0.59, "moment_muB": 0.0}, "emptiest_Cu_site_before_it_was_emptied": {"neighbours_A": {"Cu": [2.53, 2.53, 2.53, 2.53, 2.53, 2.53, 2.53, 2.53, 2.53, 2.53, 2.53, 2.53]}, "next_atom_beyond_those_A": 3.58, "Voronoi_volume_A3": 11.4}, "nearest_atom_to_that_site_now_A": 2.43, "W_to_that_A": 2.43, "over_the_lowest_form_eV": {"r²SCAN": 0.11}}], "lowest_form_over_the_lowest_state_of_W_here_eV": {"r²SCAN": 1.12, "PBEsol": 1.21, "RPBE": 0.97}, "main_hops": [{"hop": 1, "between_forms": ["D", "D"], "atoms_that_move_A": [["W", 2.33]], "W_at_the_top": {"neighbours_A": {"Cu": [2.42, 2.43, 2.43, 2.43, 2.72, 2.72, 2.73, 2.73]}, "next_atom_beyond_those_A": 3.27, "Voronoi_volume_A3": 14.8, "Bader_charge_e": 0.61, "moment_muB": 0.36}, "top_over_its_two_ends_eV": {"r²SCAN": [1.05, 1.05]}, "top_over_the_lowest_form_eV": {"r²SCAN": 1.15}}], "lowest_route_in_any_direction": {"hops_in_a_repeat": 5, "repeat_A": 2.53, "highest_hop": 1, "migration_barrier_eV": {"r²SCAN": 1.15, "PBEsol": 1.14, "RPBE": 1.14}}}, {"defect": "W as an interstitial, or on a site beside an interstitial Cu atom", "not_calculated": "The learned potential put this defect's forms, and any routes that it found, over 1 eV above another's."}], "at_the_boundary": [{"defect": "W on a site", "searched": {"PET-MAD": {"starts": 28, "forms": 12}, "r²SCAN": {"forms": 3}}, "forms": [{"form": "A", "W": {"height_A": 1.55, "neighbours_A": {"Cu": [2.55, 2.55, 2.56, 2.56, 2.61, 2.61, 2.63, 2.64, 2.66, 2.66, 2.67, 2.74, 2.75]}, "next_atom_beyond_those_A": 3.58, "Voronoi_volume_A3": 12.5, "from_the_nearest_Cu_site_A": 0.02, "Bader_charge_e": 0.58, "moment_muB": 0.0}, "over_the_lowest_form_eV": {"r²SCAN": 0.0}}, {"form": "B", "W": {"height_A": 3.22, "neighbours_A": {"Cu": [2.52, 2.52, 2.54, 2.56, 2.56, 2.59, 2.59, 2.69, 2.69, 2.73, 2.73, 2.78, 2.87]}, "next_atom_beyond_those_A": 3.51, "Voronoi_volume_A3": 12.6, "from_the_nearest_Cu_site_A": 0.04, "Bader_charge_e": 0.6, "moment_muB": 0.0}, "over_the_lowest_form_eV": {"r²SCAN": 0.05}}], "lowest_form_over_the_lowest_state_of_W_here_eV": {"r²SCAN": 0.0, "PBEsol": 0.0, "RPBE": 0.0}}, {"defect": "W in place of Cu, with one Cu vacancy", "searched": {"PET-MAD": {"starts": 272, "forms": 284, "paths": 553}, "r²SCAN": {"forms": 32, "paths": 15, "further_tops_looked_at": 14}}, "forms": [{"form": "A", "W": {"height_A": 1.53, "neighbours_A": {"Cu": [2.56, 2.56, 2.56, 2.57, 2.61, 2.62, 2.63, 2.63, 2.66, 2.66, 2.66, 2.73, 2.74]}, "next_atom_beyond_those_A": 3.64, "Voronoi_volume_A3": 12.5, "from_the_nearest_Cu_site_A": 0.05, "Bader_charge_e": 0.58, "moment_muB": 0.0}, "emptiest_Cu_site_before_it_was_emptied": {"height_A": 2.96, "neighbours_A": {"Cu": [2.42, 2.42, 2.43, 2.43, 2.46, 2.46, 2.48, 2.5, 2.5, 2.53, 2.53]}, "next_atom_beyond_those_A": 3.19, "Voronoi_volume_A3": 11.0}, "nearest_atom_to_that_site_now_A": 2.27, "W_to_that_A": 5.53, "over_the_lowest_form_eV": {"r²SCAN": 0.0}}, {"form": "B", "W": {"height_A": 3.2, "neighbours_A": {"Cu": [2.52, 2.53, 2.55, 2.57, 2.57, 2.58, 2.61, 2.67, 2.68, 2.7, 2.71, 2.82, 2.83]}, "next_atom_beyond_those_A": 3.47, "Voronoi_volume_A3": 12.6, "from_the_nearest_Cu_site_A": 0.06, "Bader_charge_e": 0.61, "moment_muB": 0.0}, "emptiest_Cu_site_before_it_was_emptied": {"height_A": 2.96, "neighbours_A": {"Cu": [2.42, 2.42, 2.43, 2.43, 2.46, 2.46, 2.48, 2.5, 2.5, 2.53, 2.53]}, "next_atom_beyond_those_A": 3.19, "Voronoi_volume_A3": 11.0}, "nearest_atom_to_that_site_now_A": 2.3, "W_to_that_A": 4.3, "over_the_lowest_form_eV": {"r²SCAN": 0.01}}, {"form": "C", "W": {"height_A": 1.48, "neighbours_A": {"Cu": [2.54, 2.55, 2.56, 2.57, 2.57, 2.65, 2.65, 2.66, 2.67, 2.68, 2.68, 2.73, 2.8]}, "next_atom_beyond_those_A": 3.5, "Voronoi_volume_A3": 12.6, "from_the_nearest_Cu_site_A": 0.13, "Bader_charge_e": 0.58, "moment_muB": 0.0}, "emptiest_Cu_site_before_it_was_emptied": {"height_A": 0.92, "neighbours_A": {"Cu": [2.42, 2.42, 2.45, 2.45, 2.45, 2.45, 2.49, 2.49, 2.52, 2.53, 2.53, 2.93]}, "next_atom_beyond_those_A": 3.57, "Voronoi_volume_A3": 11.0}, "nearest_atom_to_that_site_now_A": 2.25, "W_to_that_A": 4.3, "over_the_lowest_form_eV": {"r²SCAN": 0.04}}, {"form": "D", "W": {"height_A": 0.87, "neighbours_A": {"Cu": [2.49, 2.49, 2.53, 2.56, 2.56, 2.57, 2.62, 2.65, 2.67, 2.7]}, "next_atom_beyond_those_A": 3.05, "Voronoi_volume_A3": 13.6, "from_the_nearest_Cu_site_A": 0.34, "Bader_charge_e": 0.61, "moment_muB": 0.0}, "emptiest_Cu_site_before_it_was_emptied": {"height_A": 0.92, "neighbours_A": {"Cu": [2.42, 2.42, 2.45, 2.45, 2.45, 2.45, 2.49, 2.49, 2.52, 2.53, 2.53, 2.93]}, "next_atom_beyond_those_A": 3.57, "Voronoi_volume_A3": 11.0}, "nearest_atom_to_that_site_now_A": 2.11, "W_to_that_A": 2.11, "over_the_lowest_form_eV": {"r²SCAN": 0.41}}, {"form": "E", "W": {"height_A": 0.16, "neighbours_A": {"Cu": [2.48, 2.55, 2.56, 2.56, 2.57, 2.58, 2.58, 2.59, 2.59, 2.61, 2.61]}, "next_atom_beyond_those_A": 3.46, "Voronoi_volume_A3": 12.6, "from_the_nearest_Cu_site_A": 0.04, "Bader_charge_e": 0.62, "moment_muB": 0.0}, "emptiest_Cu_site_before_it_was_emptied": {"height_A": 0.14, "neighbours_A": {"Cu": [2.41, 2.44, 2.49, 2.49, 2.53, 2.53, 2.54, 2.54, 2.55, 2.55, 2.56]}, "next_atom_beyond_those_A": 3.46, "Voronoi_volume_A3": 11.7}, "nearest_atom_to_that_site_now_A": 2.23, "W_to_that_A": 5.05, "over_the_lowest_form_eV": {"r²SCAN": 0.44}}, {"form": "F", "W": {"height_A": 0.28, "neighbours_A": {"Cu": [2.47, 2.51, 2.53, 2.57, 2.57, 2.58, 2.59, 2.6, 2.6, 2.63, 2.63]}, "next_atom_beyond_those_A": 3.42, "Voronoi_volume_A3": 12.6, "from_the_nearest_Cu_site_A": 1.33, "Bader_charge_e": 0.61, "moment_muB": 0.0}, "emptiest_Cu_site_before_it_was_emptied": {"height_A": 0.14, "neighbours_A": {"Cu": [2.41, 2.44, 2.49, 2.49, 2.53, 2.53, 2.54, 2.54, 2.55, 2.55, 2.56]}, "next_atom_beyond_those_A": 3.46, "Voronoi_volume_A3": 11.7}, "nearest_atom_to_that_site_now_A": 1.33, "W_to_that_A": 1.33, "host_atoms_well_off_their_sites": 2, "over_the_lowest_form_eV": {"r²SCAN": 0.46}}, {"form": "G", "W": {"height_A": 0.16, "neighbours_A": {"Cu": [2.48, 2.55, 2.55, 2.55, 2.56, 2.56, 2.57, 2.59, 2.59, 2.59, 2.59]}, "next_atom_beyond_those_A": 3.49, "Voronoi_volume_A3": 12.5, "from_the_nearest_Cu_site_A": 0.03, "Bader_charge_e": 0.6, "moment_muB": 0.0}, "emptiest_Cu_site_before_it_was_emptied": {"height_A": 2.53, "neighbours_A": {"Cu": [2.41, 2.46, 2.48, 2.5, 2.5, 2.53, 2.53, 2.53, 2.53, 2.58, 2.58]}, "next_atom_beyond_those_A": 3.49, "Voronoi_volume_A3": 11.7}, "nearest_atom_to_that_site_now_A": 2.21, "W_to_that_A": 5.58, "over_the_lowest_form_eV": {"r²SCAN": 0.51}}, {"form": "H", "W": {"height_A": 0.97, "neighbours_A": {"Cu": [2.51, 2.51, 2.52, 2.53, 2.53, 2.54, 2.56, 2.56, 2.56, 2.57, 2.58, 2.7]}, "next_atom_beyond_those_A": 3.55, "Voronoi_volume_A3": 11.8, "from_the_nearest_Cu_site_A": 0.21, "Bader_charge_e": 0.59, "moment_muB": 0.0}, "emptiest_Cu_site_before_it_was_emptied": {"height_A": 1.11, "neighbours_A": {"Cu": [2.45, 2.45, 2.47, 2.47, 2.48, 2.51, 2.51, 2.53, 2.53, 2.56, 2.56]}, "next_atom_beyond_those_A": 3.45, "Voronoi_volume_A3": 11.6}, "nearest_atom_to_that_site_now_A": 2.29, "W_to_that_A": 4.32, "over_the_lowest_form_eV": {"r²SCAN": 0.68}}, {"form": "I", "W": {"height_A": 0.78, "neighbours_A": {"Cu": [2.48, 2.48, 2.5, 2.51, 2.51, 2.53, 2.54, 2.55, 2.6, 2.63, 2.93]}, "next_atom_beyond_those_A": 3.38, "Voronoi_volume_A3": 13.1, "from_the_nearest_Cu_site_A": 0.2, "Bader_charge_e": 0.6, "moment_muB": 0.0}, "emptiest_Cu_site_before_it_was_emptied": {"height_A": 1.11, "neighbours_A": {"Cu": [2.45, 2.45, 2.47, 2.47, 2.48, 2.51, 2.51, 2.53, 2.53, 2.56, 2.56]}, "next_atom_beyond_those_A": 3.45, "Voronoi_volume_A3": 11.6}, "nearest_atom_to_that_site_now_A": 2.26, "W_to_that_A": 2.26, "over_the_lowest_form_eV": {"r²SCAN": 0.8}}], "main_hops": [{"hop": 1, "between_forms": ["F", "E"], "atoms_that_move_A": [["Cu", 1.35], ["W", 1.33], ["Cu", 1.31]], "W_at_the_top": {"height_A": 0.22, "neighbours_A": {"Cu": [2.48, 2.49, 2.51, 2.53, 2.54, 2.54, 2.77, 2.77, 2.8, 2.83, 2.89, 2.95, 2.97, 3.0]}, "next_atom_beyond_those_A": 3.64, "Voronoi_volume_A3": 13.0, "Bader_charge_e": 0.59, "moment_muB": 0.0}, "top_over_its_two_ends_eV": {"r²SCAN": [0.13, 0.15]}, "top_over_the_lowest_form_eV": {"r²SCAN": 0.59}}, {"hop": 2, "between_forms": ["one that isn't listed", "G"], "atoms_that_move_A": [["Cu", 1.36], ["Cu", 1.35], ["Cu", 1.25]], "Cu_at_the_top": {"height_A": 2.45, "neighbours_A": {"Cu": [2.41, 2.42, 2.42, 2.42, 2.44, 2.46, 2.65, 2.79, 2.87, 2.88, 2.96, 3.01, 3.08]}, "next_atom_beyond_those_A": 3.63, "Voronoi_volume_A3": 13.0, "Bader_charge_e": 0.04, "moment_muB": -0.0}, "top_over_the_lowest_form_eV": {"r²SCAN": 0.66}}, {"hop": 3, "between_forms": ["G", "E"], "atoms_that_move_A": [["Cu", 2.05]], "Cu_at_the_top": {"height_A": 1.33, "neighbours_A": {"Cu": [2.39, 2.49, 2.5, 2.72, 2.72, 2.75, 2.76, 2.8, 2.8, 3.02, 3.02]}, "next_atom_beyond_those_A": 3.18, "Voronoi_volume_A3": 14.9, "Bader_charge_e": 0.13, "moment_muB": -0.0}, "top_over_its_two_ends_eV": {"r²SCAN": [0.16, 0.22]}, "top_over_the_lowest_form_eV": {"r²SCAN": 0.67}}, {"hop": 4, "between_forms": ["I", "D"], "atoms_that_move_A": [["W", 1.93]], "W_at_the_top": {"height_A": 0.18, "neighbours_A": {"Cu": [2.38, 2.48, 2.51, 2.54, 2.59, 2.67, 2.7, 2.8, 2.94, 2.98]}, "next_atom_beyond_those_A": 3.08, "Voronoi_volume_A3": 14.3, "Bader_charge_e": 0.61, "moment_muB": 0.0}, "top_over_its_two_ends_eV": {"r²SCAN": [0.23, 0.62]}, "top_over_the_lowest_form_eV": {"r²SCAN": 1.03}}, {"hop": 5, "between_forms": ["one that isn't listed", "H"], "atoms_that_move_A": [["Cu", 2.37]], "Cu_at_the_top": {"height_A": 0.35, "neighbours_A": {"Cu": [2.36, 2.37, 2.37, 2.38, 2.63, 2.66, 2.73, 2.73, 2.73]}, "next_atom_beyond_those_A": 3.15, "Voronoi_volume_A3": 14.0, "Bader_charge_e": 0.06, "moment_muB": 0.0}, "top_over_the_lowest_form_eV": {"r²SCAN": 1.09}}, {"hop": 6, "between_forms": ["H", "I"], "atoms_that_move_A": [["Cu", 2.44]], "Cu_at_the_top": {"height_A": 1.08, "neighbours_A": {"Cu": [2.28, 2.33, 2.43, 2.49, 2.54, 2.66, 2.72, 2.79, 2.83]}, "next_atom_beyond_those_A": 2.94, "Voronoi_volume_A3": 13.8, "Bader_charge_e": 0.06, "moment_muB": 0.0}, "top_over_its_two_ends_eV": {"r²SCAN": [0.48, 0.36]}, "top_over_the_lowest_form_eV": {"r²SCAN": 1.16}}], "lowest_route_along_[1-10]": {"hops_in_a_repeat": 8, "repeat_A": {"[1-10]": 2.53, "[11-1]": 0.0}, "highest_hop": 3, "migration_barrier_eV": {"r²SCAN": 0.67, "PBEsol": 0.7, "RPBE": 0.59}}, "lowest_route_along_[11-1]": {"highest_hop": 6, "migration_barrier_eV": {"r²SCAN": 1.16, "PBEsol": 1.18, "RPBE": 1.0}}}, {"defect": "W as an interstitial, or on a site beside an interstitial Cu atom", "searched": {"PET-MAD": {"starts": 193, "forms": 76, "paths": 1585}, "r²SCAN": {"forms": 16, "paths": 8, "further_tops_looked_at": 27}}, "forms": [{"form": "A", "W": {"height_A": 1.65, "neighbours_A": {"Cu": [2.58, 2.58, 2.59, 2.59, 2.63, 2.64, 2.66, 2.66, 2.67, 2.67, 2.68, 2.7, 2.87]}, "next_atom_beyond_those_A": 3.57, "Voronoi_volume_A3": 13.0, "from_the_nearest_Cu_site_A": 0.15, "Bader_charge_e": 0.61, "moment_muB": 0.0}, "Cu_atom_farthest_off_a_site": {"height_A": 0.09, "neighbours_A": {"Cu": [2.21, 2.22, 2.31, 2.37, 2.4, 2.46, 2.48, 2.48, 2.78], "W": [2.67]}, "next_atom_beyond_those_A": 3.35, "Voronoi_volume_A3": 10.8, "from_the_nearest_Cu_site_A": 1.36}, "W_to_that_A": 2.67, "host_atoms_well_off_their_sites": 2, "over_the_lowest_form_eV": {"r²SCAN": 0.0}}, {"form": "B", "W": {"height_A": 1.59, "neighbours_A": {"Cu": [2.54, 2.54, 2.57, 2.58, 2.59, 2.6, 2.63, 2.65, 2.65, 2.68, 2.69, 2.78, 2.83]}, "next_atom_beyond_those_A": 3.59, "Voronoi_volume_A3": 12.6, "from_the_nearest_Cu_site_A": 0.08, "Bader_charge_e": 0.58, "moment_muB": 0.0}, "Cu_atom_farthest_off_a_site": {"height_A": 0.07, "neighbours_A": {"Cu": [2.2, 2.23, 2.28, 2.36, 2.4, 2.41, 2.46, 2.47, 2.74, 2.81]}, "next_atom_beyond_those_A": 3.13, "Voronoi_volume_A3": 10.6, "from_the_nearest_Cu_site_A": 1.47}, "W_to_that_A": 5.13, "host_atoms_well_off_their_sites": 2, "over_the_lowest_form_eV": {"r²SCAN": 0.04}}, {"form": "C", "W": {"height_A": 0.93, "neighbours_A": {"Cu": [2.52, 2.54, 2.55, 2.55, 2.57, 2.6, 2.6, 2.63, 2.82, 2.9, 2.93, 2.95, 2.97]}, "next_atom_beyond_those_A": 3.38, "Voronoi_volume_A3": 13.4, "from_the_nearest_Cu_site_A": 0.13, "Bader_charge_e": 0.63, "moment_muB": 0.0}, "Cu_atom_farthest_off_a_site": {"height_A": 0.11, "neighbours_A": {"Cu": [2.2, 2.21, 2.31, 2.33, 2.35, 2.46, 2.47, 2.49, 2.7, 2.81]}, "next_atom_beyond_those_A": 3.32, "Voronoi_volume_A3": 10.7, "from_the_nearest_Cu_site_A": 1.35}, "W_to_that_A": 4.21, "host_atoms_well_off_their_sites": 2, "over_the_lowest_form_eV": {"r²SCAN": 0.06}}, {"form": "D", "W": {"height_A": 1.17, "neighbours_A": {"Cu": [2.54, 2.55, 2.55, 2.58, 2.58, 2.61, 2.62, 2.63, 2.64, 2.69, 2.74]}, "next_atom_beyond_those_A": 3.05, "Voronoi_volume_A3": 13.1, "from_the_nearest_Cu_site_A": 0.5, "Bader_charge_e": 0.64, "moment_muB": 0.0}, "Cu_atom_farthest_off_a_site": {"height_A": 1.09, "neighbours_A": {"Cu": [2.2, 2.24, 2.33, 2.35, 2.36, 2.42, 2.48, 2.59, 2.6, 2.7]}, "next_atom_beyond_those_A": 3.35, "Voronoi_volume_A3": 10.8, "from_the_nearest_Cu_site_A": 1.57}, "W_to_that_A": 4.63, "host_atoms_well_off_their_sites": 4, "over_the_lowest_form_eV": {"r²SCAN": 0.2}}, {"form": "E", "W": {"height_A": 0.18, "neighbours_A": {"Cu": [2.54, 2.55, 2.56, 2.57, 2.57, 2.57, 2.58, 2.59, 2.63, 2.63, 2.65]}, "next_atom_beyond_those_A": 3.41, "Voronoi_volume_A3": 12.9, "from_the_nearest_Cu_site_A": 0.26, "Bader_charge_e": 0.59, "moment_muB": 0.0}, "Cu_atom_farthest_off_a_site": {"height_A": 0.11, "neighbours_A": {"Cu": [2.21, 2.22, 2.32, 2.35, 2.37, 2.47, 2.48, 2.5, 2.65, 2.8]}, "next_atom_beyond_those_A": 3.34, "Voronoi_volume_A3": 10.8, "from_the_nearest_Cu_site_A": 1.34}, "W_to_that_A": 4.37, "host_atoms_well_off_their_sites": 2, "over_the_lowest_form_eV": {"r²SCAN": 0.24}}, {"form": "F", "W": {"height_A": 0.88, "neighbours_A": {"Cu": [2.5, 2.51, 2.51, 2.52, 2.53, 2.53, 2.54, 2.56, 2.57, 2.58, 2.61, 3.0]}, "next_atom_beyond_those_A": 3.56, "Voronoi_volume_A3": 11.9, "from_the_nearest_Cu_site_A": 0.06, "Bader_charge_e": 0.55, "moment_muB": 0.0}, "Cu_atom_farthest_off_a_site": {"height_A": 0.07, "neighbours_A": {"Cu": [2.21, 2.23, 2.31, 2.34, 2.37, 2.46, 2.46, 2.51, 2.72, 2.73]}, "next_atom_beyond_those_A": 3.33, "Voronoi_volume_A3": 10.8, "from_the_nearest_Cu_site_A": 1.33}, "W_to_that_A": 4.07, "host_atoms_well_off_their_sites": 2, "over_the_lowest_form_eV": {"r²SCAN": 0.61}}, {"form": "G", "W": {"height_A": 0.12, "neighbours_A": {"Cu": [2.28, 2.41, 2.43, 2.51, 2.51, 2.77, 2.79, 2.84, 2.85, 2.86, 2.88, 2.98, 2.99, 3.01, 3.02]}, "next_atom_beyond_those_A": 3.72, "Voronoi_volume_A3": 12.8, "from_the_nearest_Cu_site_A": 0.99, "Bader_charge_e": 0.64, "moment_muB": 0.0}, "Cu_atom_farthest_off_a_site": {"height_A": 2.11, "neighbours_A": {"Cu": [2.23, 2.24, 2.31, 2.53, 2.53, 2.53, 2.53, 2.64, 2.65], "W": [2.28]}, "next_atom_beyond_those_A": 3.03, "Voronoi_volume_A3": 10.7, "from_the_nearest_Cu_site_A": 1.33}, "W_to_that_A": 2.28, "host_atoms_well_off_their_sites": 1, "over_the_lowest_form_eV": {"r²SCAN": 0.99}}], "main_hops": [{"hop": 1, "between_forms": ["D", "F"], "atoms_that_move_A": [["Cu", 3.03], ["W", 2.26], ["Cu", 2.19], ["Cu", 1.71], ["Cu", 1.58], ["Cu", 0.95], ["Cu", 0.88]], "W_at_the_top": {"height_A": 1.29, "neighbours_A": {"Cu": [2.38, 2.39, 2.4, 2.47, 2.54, 2.64, 2.66, 2.8, 2.83, 2.87, 2.9]}, "next_atom_beyond_those_A": 3.26, "Voronoi_volume_A3": 13.2, "Bader_charge_e": 0.65, "moment_muB": 0.0}, "top_over_its_two_ends_eV": {"r²SCAN": [0.9, 0.49]}, "top_over_the_lowest_form_eV": {"r²SCAN": 1.09}}, {"hop": 2, "between_forms": ["one that isn't listed", "one that isn't listed"], "atoms_that_move_A": [["Cu", 2.07], ["W", 1.63], ["Cu", 1.2], ["Cu", 0.92]], "W_at_the_top": {"height_A": 1.24, "neighbours_A": {"Cu": [2.3, 2.4, 2.46, 2.49, 2.55, 2.61, 2.64, 2.72, 2.76, 2.83]}, "next_atom_beyond_those_A": 2.99, "Voronoi_volume_A3": 12.7, "Bader_charge_e": 0.61, "moment_muB": 0.0}, "top_over_the_lowest_form_eV": {"r²SCAN": 1.15}}, {"hop": 3, "between_forms": ["E", "G"], "atoms_that_move_A": [["Cu", 2.11], ["W", 1.95], ["Cu", 1.92], ["Cu", 0.9]], "W_at_the_top": {"height_A": 0.05, "neighbours_A": {"Cu": [2.3, 2.41, 2.46, 2.49, 2.56, 2.59, 2.63, 2.73, 2.73, 2.87]}, "next_atom_beyond_those_A": 2.95, "Voronoi_volume_A3": 12.7, "Bader_charge_e": 0.61, "moment_muB": 0.0}, "top_over_its_two_ends_eV": {"r²SCAN": [0.94, 0.19]}, "top_over_the_lowest_form_eV": {"r²SCAN": 1.17}}], "lowest_route_along_[1-10]": {"highest_hop": 1, "migration_barrier_eV": {"r²SCAN": 1.09, "PBEsol": 1.18, "RPBE": 0.97}}, "lowest_route_along_[11-1]": {"hops_in_a_repeat": 6, "repeat_A": {"[1-10]": 0.0, "[11-1]": 6.19}, "highest_hop": 3, "migration_barrier_eV": {"r²SCAN": 1.17, "PBEsol": 1.23, "RPBE": 0.99}}}], "result": {"in the perfect crystal": {"carried_in_r²SCAN_by": "W in place of Cu, with one Cu vacancy", "activation_energy_eV": {"r²SCAN": 2.27, "PBEsol": 2.36, "RPBE": 2.11}}, "along [1-10]": {"carried_in_r²SCAN_by": "W in place of Cu, with one Cu vacancy", "activation_energy_eV": {"r²SCAN": 1.46, "PBEsol": 1.56, "RPBE": 1.27}}, "along [11-1]": {"carried_in_r²SCAN_by": "W in place of Cu, with one Cu vacancy", "activation_energy_eV": {"r²SCAN": 1.95, "PBEsol": 2.04, "RPBE": 1.69}}, "segregation_energy_eV_negative_if_bound": {"r²SCAN": -0.21, "PBEsol": -0.22, "RPBE": -0.15}, "easiest_top_over_the_lowest_state_in_the_perfect_crystal_eV": {"r²SCAN": 1.25, "PBEsol": 1.34, "RPBE": 1.13}, "easiest_direction_less_the_perfect_crystal_eV": {"r²SCAN": -0.81, "PBEsol": -0.8, "RPBE": -0.84}, "agreement": "The methods agree on the sign. In r²SCAN, PBEsol and RPBE the activation energy is lower along the boundary. They span 0.04 eV, or 5% of the largest.", "with_the_segregation_energy_counted": {"about": "That difference plus the segregation energy is the change in the activation energy of the flux of W, while it's dilute and in equilibrium with the perfect crystal. A strongly bound one soon fills its sites, and then gains less.", "easiest_direction_less_the_perfect_crystal_eV": {"r²SCAN": -1.02, "PBEsol": -1.02, "RPBE": -0.98}, "agreement": "The methods agree on the sign. In r²SCAN, PBEsol and RPBE that flux has a lower activation energy along the boundary. They span 0.04 eV, or 4% of the largest."}, "log10_rates": {"about": "The common logarithm of (kT/h) exp(−E/kT), per second, with that activation energy as E. The prefactor is assumed, and entropies and correlation are left out, so it may be off by a few powers of ten.", "at_100_C": {"easiest direction": {"r²SCAN": -6.8, "PBEsol": -8.2, "RPBE": -4.3, "spread": 3.9}, "perfect crystal": {"r²SCAN": -17.8, "PBEsol": -19.0, "RPBE": -15.6, "spread": 3.4}}, "at_400_C": {"easiest direction": {"r²SCAN": 2.2, "PBEsol": 1.5, "RPBE": 3.6, "spread": 2.1}, "perfect crystal": {"r²SCAN": -3.8, "PBEsol": -4.5, "RPBE": -2.7, "spread": 1.8}}}}, "structures": {"of": "W in place of Cu, with one Cu vacancy, at the boundary, relaxed in r²SCAN", "cell_A": [[5.0567, 6.1932, 0.0], [-5.0567, 6.1932, 0.0], [0.0, 0.0, 42.5377]], "boundary_at_z_A": 21.27, "symbols": "Cu Cu Cu Cu Cu Cu Cu Cu Cu Cu Cu Cu Cu Cu Cu Cu Cu Cu Cu Cu Cu Cu Cu Cu Cu Cu Cu Cu Cu Cu Cu Cu Cu Cu Cu Cu Cu Cu Cu Cu Cu Cu Cu Cu Cu Cu Cu Cu Cu Cu Cu Cu Cu Cu Cu Cu Cu Cu Cu Cu Cu Cu Cu Cu Cu Cu Cu Cu Cu Cu Cu Cu Cu Cu Cu Cu Cu Cu Cu Cu Cu Cu Cu Cu Cu Cu Cu Cu Cu Cu Cu Cu Cu Cu Cu Cu Cu Cu Cu Cu Cu Cu Cu Cu Cu Cu Cu Cu Cu Cu Cu Cu Cu Cu Cu Cu Cu Cu Cu Cu Cu Cu Cu Cu Cu Cu Cu Cu Cu Cu Cu Cu Cu Cu Cu Cu Cu Cu Cu Cu Cu Cu Cu Cu Cu Cu Cu Cu Cu Cu Cu Cu Cu Cu Cu Cu Cu Cu Cu Cu Cu Cu Cu Cu Cu Cu Cu Cu Cu Cu Cu Cu Cu Cu Cu Cu Cu Cu Cu Cu Cu Cu Cu Cu Cu Cu Cu Cu Cu Cu Cu Cu Cu Cu Cu Cu Cu Cu Cu Cu Cu Cu Cu Cu Cu Cu Cu Cu Cu Cu Cu Cu Cu Cu Cu Cu Cu Cu Cu Cu Cu Cu Cu Cu Cu Cu Cu Cu Cu Cu W", "lowest_form_A": [[-1.26, 10.34, 0.87], [-2.53, 6.25, 0.92], [-2.53, 9.82, 40.98], [-1.26, 11.95, 41.42], [-1.26, 8.12, 42.4], [1.26, 4.15, 0.87], [0.0, 0.06, 0.92], [0.0, 3.63, 40.98], [1.26, 5.76, 41.42], [1.26, 1.93, 42.4], [1.26, 10.34, 0.87], [0.0, 6.25, 0.92], [0.0, 9.82, 40.98], [1.26, 11.95, 41.42], [1.26, 8.12, 42.4], [3.79, 10.34, 0.87], [2.53, 6.25, 0.92], [2.53, 9.82, 40.98], [3.79, 11.95, 41.42], [3.79, 8.12, 42.4], [-2.53, 8.52, 2.03], [-1.26, 6.58, 2.96], [-2.53, 10.68, 3.24], [-1.26, 8.72, 4.22], [-2.53, 6.67, 5.04], [-1.26, 10.8, 5.57], [-2.53, 8.76, 6.41], [-1.26, 6.69, 7.17], [-2.53, 10.83, 7.82], [-1.26, 8.77, 8.6], [-2.53, 6.7, 9.33], [-1.27, 10.84, 10.03], [-2.53, 8.78, 10.79], [-1.27, 6.72, 11.52], [-2.53, 10.85, 12.23], [-1.27, 8.79, 12.98], [-2.53, 6.72, 13.7], [-1.27, 10.86, 14.43], [-2.53, 8.79, 15.18], [-1.27, 6.74, 15.89], [-2.54, 10.87, 16.6], [-1.27, 8.81, 17.4], [-2.53, 6.73, 18.07], [-1.25, 10.88, 18.76], [-1.24, 6.64, 20.23], [-1.24, 10.58, 21.16], [-1.26, 8.32, 22.1], [-2.53, 12.4, 22.25], [-2.52, 10.08, 23.31], [-1.26, 12.01, 24.27], [-2.5, 7.83, 24.48], [-1.27, 9.83, 25.48], [-2.53, 11.89, 26.32], [-1.27, 7.77, 26.82], [-2.53, 9.8, 27.67], [-1.26, 11.88, 28.43], [-2.52, 7.76, 29.07], [-1.26, 9.81, 29.86], [-2.53, 11.89, 30.58], [-1.26, 7.76, 31.28], [-2.53, 9.82, 32.04], [-1.26, 11.89, 32.76], [-2.53, 7.77, 33.48], [-1.26, 9.83, 34.23], [-2.52, 11.9, 34.95], [-1.26, 7.78, 35.67], [-2.53, 9.84, 36.44], [-1.26, 11.9, 37.13], [-2.53, 7.79, 37.84], [-1.26, 9.85, 38.67], [-2.53, 11.9, 39.3], [-1.26, 7.8, 40.01], [0.0, 2.33, 2.03], [1.27, 0.38, 2.96], [0.0, 4.49, 3.24], [1.27, 2.53, 4.22], [0.0, 0.48, 5.04], [1.27, 4.61, 5.57], [0.0, 2.57, 6.41], [1.26, 0.5, 7.17], [0.0, 4.63, 7.81], [1.26, 2.58, 8.6], [-0.0, 0.51, 9.34], [1.26, 4.65, 10.03], [-0.0, 2.59, 10.79], [1.26, 0.52, 11.52], [0.0, 4.65, 12.23], [1.26, 2.59, 12.98], [-0.0, 0.53, 13.71], [1.26, 4.66, 14.43], [-0.01, 2.6, 15.18], [1.26, 0.55, 15.89], [-0.01, 4.68, 16.6], [1.26, 2.62, 17.4], [0.0, 0.57, 18.07], [1.24, 4.68, 18.77], [-0.03, 2.64, 19.75], [1.25, 0.44, 20.21], [1.23, 4.38, 21.18], [1.27, 2.12, 22.12], [-0.02, 3.95, 23.33], [1.29, 5.81, 24.26], [0.01, 1.73, 24.47], [1.27, 3.65, 25.47], [-0.04, 5.72, 26.22], [1.28, 1.56, 26.8], [0.0, 3.62, 27.63], [1.25, 5.69, 28.41], [0.0, 1.56, 29.04], [1.26, 3.62, 29.84], [-0.0, 5.69, 30.58], [1.26, 1.57, 31.28], [0.0, 3.63, 32.03], [1.26, 5.7, 32.76], [0.0, 1.57, 33.47], [1.26, 3.64, 34.23], [0.0, 5.71, 34.95], [1.27, 1.58, 35.66], [0.0, 3.65, 36.44], [1.27, 5.71, 37.14], [0.0, 1.59, 37.84], [1.27, 3.66, 38.67], [0.0, 5.71, 39.3], [1.27, 1.6, 40.01], [0.0, 8.52, 2.03], [1.27, 6.58, 2.96], [0.0, 10.68, 3.25], [1.27, 8.72, 4.22], [0.0, 6.67, 5.04], [1.27, 10.8, 5.57], [0.0, 8.76, 6.41], [1.27, 6.69, 7.17], [0.0, 10.83, 7.82], [1.26, 8.77, 8.6], [0.0, 6.7, 9.34], [1.26, 10.84, 10.03], [-0.0, 8.78, 10.79], [1.26, 6.72, 11.52], [-0.0, 10.85, 12.23], [1.27, 8.79, 12.98], [-0.0, 6.73, 13.71], [1.26, 10.86, 14.41], [0.0, 8.8, 15.18], [1.25, 6.74, 15.9], [0.01, 10.87, 16.6], [1.26, 8.8, 17.41], [-0.01, 6.76, 18.07], [1.27, 10.84, 18.77], [0.03, 8.84, 19.74], [1.25, 6.7, 20.22], [1.29, 10.53, 21.19], [1.26, 8.29, 22.18], [0.0, 12.41, 22.26], [0.01, 10.08, 23.32], [1.24, 12.0, 24.26], [-0.04, 7.84, 24.49], [1.26, 9.85, 25.48], [0.0, 11.88, 26.32], [1.25, 7.76, 26.8], [-0.0, 9.8, 27.67], [1.28, 11.88, 28.41], [0.0, 7.76, 29.07], [1.27, 9.82, 29.84], [0.01, 11.89, 30.58], [1.27, 7.76, 31.28], [0.0, 9.82, 32.03], [1.27, 11.89, 32.76], [0.0, 7.77, 33.48], [1.27, 9.83, 34.23], [0.0, 11.9, 34.95], [1.27, 7.78, 35.66], [0.0, 9.84, 36.44], [1.27, 11.9, 37.13], [0.0, 7.79, 37.84], [1.27, 9.85, 38.67], [0.0, 11.9, 39.3], [1.27, 7.8, 40.01], [2.53, 8.52, 2.03], [3.79, 6.58, 2.96], [2.53, 10.68, 3.25], [3.8, 8.72, 4.22], [2.53, 6.67, 5.04], [3.79, 10.8, 5.57], [2.53, 8.76, 6.41], [3.79, 6.69, 7.17], [2.53, 10.82, 7.82], [3.79, 8.77, 8.6], [2.53, 6.71, 9.34], [3.79, 10.84, 10.03], [2.53, 8.78, 10.78], [3.79, 6.72, 11.52], [2.53, 10.85, 12.23], [3.79, 8.79, 12.98], [2.52, 6.72, 13.71], [3.79, 10.86, 14.42], [2.52, 8.79, 15.19], [3.79, 6.74, 15.9], [2.52, 10.85, 16.59], [3.78, 8.8, 17.42], [2.52, 6.75, 18.08], [3.78, 10.84, 18.77], [2.52, 8.82, 19.74], [3.78, 6.71, 20.2], [3.79, 10.54, 21.19], [3.78, 8.31, 22.16], [2.56, 12.4, 22.33], [2.55, 10.14, 23.34], [5.0, 12.4, 22.35], [2.52, 7.92, 24.48], [3.79, 9.87, 25.46], [2.57, 11.9, 26.22], [3.79, 7.77, 26.8], [2.53, 9.81, 27.64], [3.79, 11.89, 28.39], [2.53, 7.76, 29.05], [3.8, 9.82, 29.83], [2.54, 11.89, 30.58], [3.8, 7.76, 31.27], [2.53, 9.82, 32.03], [3.8, 11.89, 32.77], [2.53, 7.77, 33.47], [3.8, 9.83, 34.23], [2.53, 11.9, 34.95], [3.8, 7.78, 35.66], [2.53, 9.84, 36.44], [3.79, 11.9, 37.14], [2.53, 7.78, 37.84], [3.8, 9.85, 38.67], [2.53, 11.9, 39.3], [3.8, 7.8, 40.01], [-2.53, 8.8, 19.74]], "top_of_the_easiest_route_A": [[-1.26, 10.34, 0.87], [-2.53, 6.25, 0.92], [-2.53, 9.82, 40.98], [-1.26, 11.95, 41.42], [-1.26, 8.12, 42.4], [1.26, 4.15, 0.87], [0.0, 0.06, 0.92], [0.0, 3.63, 40.98], [1.26, 5.76, 41.42], [1.26, 1.93, 42.4], [1.26, 10.34, 0.87], [0.0, 6.25, 0.92], [0.0, 9.82, 40.98], [1.26, 11.95, 41.42], [1.26, 8.12, 42.4], [3.79, 10.34, 0.87], [2.53, 6.25, 0.92], [2.53, 9.82, 40.98], [3.79, 11.95, 41.42], [3.79, 8.12, 42.4], [-2.53, 8.52, 2.03], [-1.26, 6.56, 2.95], [-2.52, 10.67, 3.25], [-1.26, 8.7, 4.21], [-2.53, 6.64, 5.03], [-1.26, 10.77, 5.56], [-2.53, 8.73, 6.4], [-1.26, 6.66, 7.16], [-2.53, 10.79, 7.81], [-1.26, 8.73, 8.59], [-2.53, 6.66, 9.32], [-1.27, 10.79, 10.02], [-2.53, 8.73, 10.77], [-1.27, 6.66, 11.5], [-2.53, 10.79, 12.22], [-1.27, 8.72, 12.95], [-2.53, 6.66, 13.67], [-1.27, 10.79, 14.4], [-2.54, 8.72, 15.14], [-1.27, 6.66, 15.85], [-2.56, 10.78, 16.56], [-1.27, 8.7, 17.33], [-2.5, 6.64, 18.05], [-3.9, 10.77, 18.72], [-2.62, 8.8, 19.52], [-1.27, 6.99, 20.24], [-1.27, 8.07, 22.53], [-2.54, 12.28, 22.15], [-2.58, 10.04, 23.35], [-1.27, 12.02, 24.2], [-2.56, 7.92, 24.69], [-1.27, 9.92, 25.52], [-2.54, 11.99, 26.27], [-1.27, 7.86, 26.92], [-2.54, 9.91, 27.69], [-1.27, 11.97, 28.42], [-2.54, 7.84, 29.12], [-1.27, 9.9, 29.87], [-2.53, 11.96, 30.6], [-1.27, 7.83, 31.31], [-2.53, 9.89, 32.06], [-1.27, 11.95, 32.78], [-2.53, 7.82, 33.5], [-1.26, 9.88, 34.25], [-2.53, 11.94, 34.97], [-1.26, 7.81, 35.68], [-2.53, 9.87, 36.46], [-1.26, 11.93, 37.15], [-2.53, 7.81, 37.85], [-1.26, 9.87, 38.68], [-2.53, 11.92, 39.31], [-1.26, 7.8, 40.01], [0.0, 2.32, 2.02], [1.27, 0.37, 2.95], [0.0, 4.48, 3.25], [1.27, 2.51, 4.21], [0.0, 0.45, 5.03], [1.27, 4.58, 5.56], [0.0, 2.54, 6.4], [1.26, 0.46, 7.16], [0.0, 4.59, 7.8], [1.26, 2.54, 8.58], [-0.0, 0.47, 9.32], [1.26, 4.6, 10.02], [-0.0, 2.53, 10.77], [1.26, 0.47, 11.5], [-0.01, 4.59, 12.2], [1.25, 2.53, 12.96], [-0.0, 0.47, 13.7], [1.25, 4.59, 14.39], [-0.02, 2.53, 15.18], [1.27, 0.46, 15.87], [-0.03, 4.59, 16.59], [1.23, 2.52, 17.34], [0.0, 0.47, 18.02], [-0.02, 2.48, 19.7], [1.29, 0.4, 20.14], [1.18, 4.15, 21.11], [1.31, 1.96, 22.2], [-0.06, 5.96, 22.08], [-0.04, 3.82, 23.29], [1.22, 5.84, 24.17], [-0.01, 1.72, 24.54], [1.23, 3.74, 25.52], [-0.01, 5.8, 26.29], [1.24, 1.67, 26.89], [-0.02, 3.71, 27.69], [1.26, 5.78, 28.43], [-0.01, 1.65, 29.1], [1.26, 3.7, 29.87], [-0.0, 5.77, 30.61], [1.26, 1.64, 31.31], [-0.0, 3.7, 32.06], [1.26, 5.76, 32.79], [-0.0, 1.63, 33.5], [1.26, 3.69, 34.25], [0.0, 5.75, 34.97], [1.26, 1.62, 35.68], [0.0, 3.68, 36.46], [1.26, 5.74, 37.15], [0.0, 1.62, 37.85], [1.27, 3.67, 38.68], [0.0, 5.72, 39.31], [1.27, 1.61, 40.01], [0.0, 8.52, 2.03], [1.27, 6.56, 2.95], [0.0, 10.67, 3.25], [1.27, 8.7, 4.21], [0.0, 6.64, 5.03], [1.27, 10.77, 5.56], [0.0, 8.73, 6.4], [1.26, 6.66, 7.16], [-0.0, 10.79, 7.81], [1.26, 8.73, 8.58], [0.0, 6.66, 9.32], [1.26, 10.79, 10.02], [0.0, 8.73, 10.77], [1.26, 6.66, 11.5], [-0.0, 10.79, 12.22], [1.27, 8.72, 12.96], [-0.0, 6.66, 13.67], [1.27, 10.78, 14.39], [-0.0, 8.72, 15.14], [1.24, 6.65, 15.87], [0.02, 10.78, 16.56], [1.28, 8.71, 17.34], [-0.04, 6.64, 18.05], [-1.27, 10.78, 18.65], [0.07, 8.8, 19.52], [1.22, 6.59, 20.14], [1.33, 10.34, 21.11], [1.2, 8.15, 22.2], [0.0, 12.28, 22.15], [0.03, 10.04, 23.35], [1.29, 12.04, 24.17], [0.01, 7.92, 24.69], [1.28, 9.93, 25.52], [0.0, 11.99, 26.27], [1.27, 7.86, 26.89], [-0.0, 9.91, 27.69], [1.26, 11.97, 28.43], [-0.0, 7.84, 29.12], [1.26, 9.9, 29.87], [-0.0, 11.96, 30.6], [1.26, 7.83, 31.31], [-0.0, 9.89, 32.06], [1.26, 11.95, 32.79], [0.0, 7.82, 33.5], [1.26, 9.88, 34.25], [-0.0, 11.94, 34.97], [1.26, 7.82, 35.68], [-0.0, 9.88, 36.46], [1.26, 11.93, 37.15], [0.0, 7.81, 37.85], [1.26, 9.87, 38.68], [0.0, 11.92, 39.31], [1.27, 7.8, 40.01], [2.53, 8.52, 2.02], [3.8, 6.56, 2.96], [2.53, 10.67, 3.25], [3.8, 8.7, 4.21], [2.53, 6.64, 5.03], [3.8, 10.77, 5.56], [2.53, 8.73, 6.4], [3.79, 6.66, 7.15], [2.53, 10.79, 7.8], [3.79, 8.73, 8.58], [2.53, 6.66, 9.32], [3.79, 10.79, 10.01], [2.53, 8.73, 10.77], [3.79, 6.66, 11.51], [2.53, 10.79, 12.2], [3.79, 8.72, 12.96], [2.52, 6.66, 13.7], [3.79, 10.79, 14.4], [2.54, 8.72, 15.18], [3.79, 6.66, 15.88], [2.55, 10.79, 16.59], [3.79, 8.8, 17.49], [2.51, 6.66, 18.02], [1.36, 10.77, 18.72], [2.54, 8.68, 19.7], [3.78, 6.54, 20.13], [3.79, 10.82, 19.94], [3.78, 8.29, 22.0], [2.56, 12.16, 22.08], [2.54, 10.02, 23.29], [3.78, 12.05, 24.17], [2.52, 7.91, 24.53], [3.78, 9.92, 25.48], [2.53, 11.99, 26.29], [3.79, 7.86, 26.85], [2.53, 9.9, 27.69], [3.79, 11.97, 28.44], [2.53, 7.84, 29.1], [3.79, 9.9, 29.88], [2.52, 11.96, 30.61], [3.79, 7.83, 31.31], [2.52, 9.89, 32.06], [3.79, 11.95, 32.79], [2.53, 7.82, 33.5], [3.79, 9.88, 34.25], [2.53, 11.94, 34.97], [3.79, 7.81, 35.68], [2.53, 9.88, 36.46], [3.79, 11.93, 37.15], [2.53, 7.81, 37.85], [3.79, 9.87, 38.68], [2.53, 11.92, 39.31], [3.8, 7.8, 40.01], [-1.27, 10.27, 21.13]]}, "notes_on_the_results": {"doubts": ["For W as an interstitial, or on a site beside an interstitial Cu atom, at the boundary: in this narrow cell it can travel through its periodic image, by a closed row of displaced atoms or by leaving a part of itself behind, which is no lone defect's route. Such forms, and the hops whose proposed paths do so, were set aside. ", "For W as an interstitial, or on a site beside an interstitial Cu atom, at the boundary: at its highest point along [11-1] the two sides have sheared by 0.5 Å, which one defect couldn't do to a wide boundary, so that barrier may depend on the cell's width.", "For W as an interstitial, or on a site beside an interstitial Cu atom, at the boundary: its highest hop along [1-10] moves 7 atoms at once, by 12.6 Å in all, in a cell only 8.0 Å wide, so its barrier may depend on that width.", "For W as an interstitial, or on a site beside an interstitial Cu atom, at the boundary: its highest hop along [11-1] moves 4 atoms at once, by 6.9 Å in all, in a cell only 8.0 Å wide, so its barrier may depend on that width."]}, "run_times": ["search for forms and paths on the learned potential PET-MAD, 26 runs (107 to 233 atoms): 1 to 3,114 s each on 8 vCPUs (AMD EPYC 9755, Intel Xeon).", "search for forms and paths on the learned potential PET-MAD, 3 runs (231 to 233 atoms): 7,601 to 24,265 s each on 16 vCPUs (AMD EPYC 9755).", "force constants on the learned potential PET-MAD, from which DFT's optimiser starts, 64 runs (231 to 233 atoms): 78 to 547 s each on 8 vCPUs (AMD EPYC 9755).", "r²SCAN relaxations of forms, paths and saddles in the DFT code, 75 runs (231 to 233 atoms): 28 to 371 s each on one H100.", "r²SCAN single point, with a search for lower electronic states, in the DFT code, 33 runs (107 to 233 atoms): 29 to 97 s each on one H100.", "PBEsol stresses of the perfect crystal, for its lattice, in the DFT code (1 atoms): 4 s on 16 vCPUs (AMD EPYC).", "PBEsol single point, with a search for lower electronic states, in the DFT code, 16 runs (107 to 233 atoms): 20 to 51 s each on one H100.", "RPBE stresses of the perfect crystal, for its lattice, in the DFT code (1 atoms): 5 s on 16 vCPUs (AMD EPYC).", "RPBE single point, with a search for lower electronic states, in the DFT code, 16 runs (107 to 233 atoms): 22 to 70 s each on one H100.", "r²SCAN single point, with a search for lower electronic states, in the DFT code (232 atoms): 110 s on one H200.", "PBEsol single point, with a search for lower electronic states, in the DFT code (232 atoms): 45 s on one H200.", "RPBE single point, with a search for lower electronic states, in the DFT code (232 atoms): 41 s on one H200.", "r²SCAN relaxations of forms, paths and saddles in the DFT code, 6 runs (107 to 108 atoms): 463 to 1,531 s each on 8 vCPUs (AMD EPYC 9755).", "r²SCAN single point, with a search for lower electronic states, in the DFT code (108 atoms): 371 s on 16 vCPUs (AMD EPYC).", "PBEsol single point, with a search for lower electronic states, in the DFT code (108 atoms): 311 s on 8 vCPUs (AMD EPYC).", "RPBE single point, with a search for lower electronic states, in the DFT code (108 atoms): 339 s on 8 vCPUs (AMD EPYC)."]}